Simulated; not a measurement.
{"formula": "NaLi3SiO4", "space_group": "I4_1/a", "property": "point defect", "of": {"defect": "Fe on Li's site", "site": ["Li", "16f", 0.0003, 0.385, 0.3212]}, "method": {"name": "r²SCAN supercell at one k-point, searched from several starting structures in PBEsol, relaxed in VASP, given its energies by single points in our DFT code, corrected for its size, and set against HSE06's band edges", "program": "VASP 6.6.1 for the supercells' structures, with our DFT code for their energies, our DFT code for the band edges and the permittivity, and pydefect 0.10.1 for the correction", "known_error": "Twenty-nine levels of Ti to Cu, nearly all in tetrahedral semiconductors, were 0.2 eV from measured ones on average, but both in gaps of over 3.5 eV were 0.8 too high; formation energies were 0.5 eV off for Schottky and Frenkel pairs, nearly all in halides, and a like calculation of neutral oxygen vacancies was 0.8 eV off. All those tests but the oxygen vacancies' had VASP's energies for the supercells, and not our DFT code's. The cells weren't relaxed again in our DFT code, which would usually change the energies only slightly. A capture's relaxation and emission peak are more sensitive to that."}, "notes": ["Where Fe has a partly filled d or f shell, its levels are less sure, since r²SCAN misplaces such a shell.", "The remaining notes are on the crystal's structure and ground state.", "The gap in r²SCAN is typically 20 to 30% too narrow, by our tests."], "caution": "Some of these results are doubtful; see the notes after them.", "structure": {"origin_choice": 2, "cell": {"a": 10.731, "c": 12.571}, "sites": [["Na", "16f", 0.2214, 0.0136, 0.4046], ["Li", "16f", 0.0003, 0.385, 0.3212], ["Li", "16f", 0.0201, 0.092, 0.056], ["Li", "16f", 0.03, 0.0895, 0.5632], ["Si", "16f", 0.0383, 0.0691, 0.8054], ["O", "16f", 0.0397, 0.3982, 0.9138], ["O", "16f", 0.0519, 0.4234, 0.7009], ["O", "16f", 0.0829, 0.4235, 0.1834], ["O", "16f", 0.0951, 0.4138, 0.453]], "relaxed_in": "r²SCAN", "starting_structure": "a measured one from the Crystallography Open Database"}, "values": {"host_band_gap_eV": 6.47, "stable_charges": [2, 1, 0, -1], "transition_levels": [{"charges": "+2/+1", "above_valence_band_eV": 2.15, "below_conduction_band_eV": 4.33}, {"charges": "+1/0", "above_valence_band_eV": 4.82, "below_conduction_band_eV": 1.65}, {"charges": "0/-1", "above_valence_band_eV": 6.12, "below_conduction_band_eV": 0.35}], "formation_energy_with_fermi_level_at_valence_band_top_eV": {"+3": -4.07, "+2": -4.39, "+1": -2.24, "0": 2.59, "-1": 8.71}, "formation_energy_with_fermi_level_in_mid_gap_eV": 1.0, "growth_for_these_energies": {"favours_the_defect": "most", "chemical_potentials_from_elements_at_0_K_eV": {"Fe": 0.0, "Li": -1.92}, "in_equilibrium_with": ["elemental Fe", "solid NaFeO₂ from the Materials Project", "solid Li₂SiO₃ from the Materials Project", "solid Na₂SiO₃ from the Materials Project"]}, "unpaired_electrons": {"+2": 5, "+1": 4, "0": 3, "-1": 2}, "capture_of_a_carrier": {"charge_before": 2, "captures": "electron", "zero_phonon_line_eV": 4.32, "relaxation_energy_eV": 1.33, "mean_phonon_energy_meV": 77, "huang_rhys_factor": 17.3, "classical_barrier_to_nonradiative_capture_eV": 1.69, "emission_peak_if_radiative_eV": 2.99, "emission_width_at_300_K_eV": 0.79}}, "ground_state": {"method": "r²SCAN", "program": "our DFT code", "energy_above_hull_meV_per_atom": 0, "magnetic_order": "none"}, "notes_on_the_results": {"notes": ["Charges from +3 to −1 were calculated, in a supercell of 72 atoms whose images lie 9.9 Å apart. There, at one mean-value k-point, away from Γ, VASP relaxed 30 defect structures with PBEsol, and then, with r²SCAN, the best at each charge that the defect held. A relaxation stops, often at its first step in the second functional, once it is predicted to gain under 4 meV more in the first or 8 meV in the second, and that gain is counted. One that runs out of steps may have up to 50 meV left. The size correction (after Kumagai and Oba) uses a static permittivity of 7.4 to 8.1 by axis. Of three sites it is on the one that is lowest at a charge of +1, by 0.45 and 0.61 eV in PBEsol. Its other charges were started only there, and on another site its levels may differ.", "Aligned by the mean electrostatic potential, HSE06's valence-band top lies 0.82 eV below r²SCAN's, and its conduction-band bottom 0.20 eV above r²SCAN's, whose gap is 5.46 eV with the supercell's settings. Unless it is said below, a deep level stays put while those edges move, so its depth changes by that edge's shift.", "The formation energies and levels are from single points in our DFT code with r²SCAN, at the same k-point, on the structures that VASP relaxed: the perfect cell's and the defect's at charges of +3, +2, +1, 0 and −1. The elements' energies are our DFT code's too, as the chemical potentials are. The structures, the spins, the orbitals that decide which states count and the relaxation that follows a capture are VASP's. So are r²SCAN's own gap and band edges above.", "At a charge of +1, with four unpaired electrons and 92% of the atoms' spin on one Fe, it has 5 O at 1.90 to 2.26 Å, where Li had 4 O at 1.90 to 2.15 Å. At a charge of 0, with three unpaired electrons and 96% of the atoms' spin on one Fe, it has 3 O at 1.86 to 2.22 Å, where Li had 4 O at 1.90 to 2.15 Å (of which 1 O is now 2.47 Å away), and lies 0.3 Å off the site. At a charge of +2, with five unpaired electrons and 84% of the atoms' spin on one Fe, it has 5 O at 1.87 to 2.10 Å, where Li had 4 O at 1.90 to 2.15 Å. At a charge of −1, with two unpaired electrons and 95% of the atoms' spin on one Fe, it has 2 O at 1.88 to 1.96 Å, where Li had 4 O at 1.90 to 2.15 Å (of which 2 O are now 2.56 to 2.70 Å away), and lies 0.6 Å off the site.", "At a charge of +2 the defect can capture an electron from the conduction-band bottom, which frees 4.32 eV. The atoms then move, by 1.7 amu^½ Å in mass-weighted distance, and give 1.33 eV to phonons, so the emission peaks at 2.99 eV. Of that relaxation, 0.63 eV is the correction for the cell's size, mostly for the ions' polarisation beyond it. The motion and its forces are only those within the cell. By the forces that set off that motion, the phonons' mean energy is 77 meV, and so the Huang–Rhys factor is 17. That makes the band 0.75 eV wide at half its height in the cold, and 0.79 eV at 300 K. The two states' parabolas cross 1.7 eV up, which is the classical barrier to capture without light. Any error in HSE06's gap passes into these energies. Stiff modes rule the phonons' mean energy, so the Huang–Rhys factor is a lower bound. This isn't the light of a transition within Fe's own d or f shells, which wasn't calculated. In our tests in GaN, this method's emission peaks were 0.15 to 0.9 eV too low.", "O₂ is taken as no richer than at 1000 K and 1 bar, and all else is at 0 K. With the Fermi level less than 2.24 eV above the valence-band top its energy is below zero, so it would form until it had pushed the Fermi level back.", "The size correction reaches 2.9 eV, so the energy at a charge of +3 is less sure. Only the nearest neighbours are listed, so longer bonds may be left out. HSE06 often makes so wide a gap too narrow, by a few tenths of an eV or, in the widest, by over 2 eV, so levels may lie further from one edge or both than is given, and one just inside the true gap may be missed. The edges' error also passes into the formation energies of charged states, and of those with a shallow or localised carrier."]}, "run_times": {"this_property": ["Our DFT code, r²SCAN single point (72 atoms, 16 k-points): 7 s on 16 vCPUs (AMD EPYC).", "Our DFT code, HSE06 single point with band energies (72 atoms, 2×2×2 k-mesh, bands at 2 k-points): 4.9 min on 16 vCPUs (AMD EPYC).", "Our DFT code, r²SCAN single point with band energies (72 atoms, 3×3×3 k-mesh, bands at 4 k-points): 11 s on 16 vCPUs (AMD EPYC).", "Our DFT code, r²SCAN DFPT Γ-point phonons, permittivity and Born charges with their ground state (72 atoms, 16 k-points, further k-points of its own for the field's response): 4.5 min on 16 vCPUs (AMD EPYC).", "pydefect, finite-size charge corrections, 32 runs: 2 to 3 s each on 4 vCPUs (AMD EPYC), summing to 87 s.", "Our DFT code, r²SCAN single point, 6 runs (72 atoms, 1 k-point): from 27 s to 73 s (spin-polarised) on 4 vCPUs (Intel Xeon), summing to 5.0 min.", "Its runs, timed or not, include those on the perfect crystal, and any on an element, but not those behind its hull of competing phases."]}}